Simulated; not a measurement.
{"formula": "C12H8CdN2O4S", "space_group": "P-42_1m", "property": "spin–orbit splittings at the band edges", "method": {"name": "r²SCAN with spin–orbit coupling", "program": "dft", "known_error": "In our tests on 11 semiconductors with no atom heavier than tellurium, r²SCAN's split-off energies were typically 5% under the measured ones (in Carrier and Wei, arXiv:cond-mat/0403409), while its gaps are usually too narrow, and its spin splittings have had only one test against measurement (Sakano et al., arXiv:1205.3005)."}, "notes": ["The bands, and so the gap, were made self-consistent with spin–orbit coupling, with no atom moved.", "The remaining notes are on the crystal's structure and ground state.", "The gap in r²SCAN+rVV10 is typically 20 to 30% too narrow, by our tests."], "values": {"r²SCAN_gap_without_the_coupling_eV": 2.13, "r²SCAN_gap_with_the_coupling_eV": 2.13, "valence_top_at": "A", "conduction_bottom_at": "A", "valence_spin_splitting_meV": 0, "conduction_spin_splitting_meV": 0}, "structure": {"cell": {"a": 6.857, "c": 14.312}, "sites": [["N", "2c", 0, 0.5, 0.1275], ["N", "2c", 0, 0.5, 0.7987], ["H", "4e", 0.2128, 0.7128, 0.1341], ["H", "4e", 0.2116, 0.7116, 0.7937], ["H", "4e", 0.2222, 0.7222, 0.3075], ["H", "4e", 0.222, 0.722, 0.6183], ["Cd", "2c", 0, 0.5, 0.966], ["C", "2c", 0, 0.5, 0.322], ["C", "2c", 0, 0.5, 0.4208], ["C", "2c", 0, 0.5, 0.5055], ["C", "2c", 0, 0.5, 0.6042], ["C", "4e", 0.1191, 0.6191, 0.175], ["C", "4e", 0.1189, 0.6189, 0.7514], ["C", "4e", 0.124, 0.624, 0.2716], ["C", "4e", 0.1241, 0.6241, 0.6546], ["O", "8f", 0.0168, 0.8268, 0.9387], ["S", "2a", 0, 0, 0]], "relaxed_in": "r²SCAN+rVV10", "starting_structure": "a measured one from the Crystallography Open Database"}, "ground_state": {"method": "r²SCAN+rVV10", "program": "dft", "energy_above_hull_meV_per_atom": 310, "magnetic_order": "none"}, "notes_on_the_results": {"notes": ["Without the coupling, neither edge is a threefold level that lies clear of the other bands, so no split-off energy is given.", "Spins at the valence edge: the band's two branches lie within 1 meV of each other. At A the level is fourfold, or nearly, so no one linear coefficient describes it.", "Spins at the conduction edge: the band's two branches lie within 1 meV of each other. At A the level is fourfold, or nearly, so no one linear coefficient describes it."]}, "run_times": {"this_property": ["r²SCAN single point (56 atoms, 16 k-points): 28 s on 4 vCPUs (AMD EPYC).", "r²SCAN single point (56 atoms, 64 k-points): 19 s on 16 vCPUs (AMD EPYC).", "r²SCAN single point with band energies, 2 runs (56 atoms, 16 k-points): 12 s (bands at 3 k-points) and 19 s (bands at 22 k-points) on 16 vCPUs (AMD EPYC).", "r²SCAN+SOC single point with band energies (56 atoms, 16 k-points, with a search for the band edges over many further k-points): 2.9 min on 16 vCPUs (AMD EPYC).", "Together these used 62 vCPU-minutes."]}}